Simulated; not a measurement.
{"formula": "BaCa3Zn4", "space_group": "P4/mmm", "property": "relaxed structure and formation energy", "method": {"name": "r²SCAN", "program": "dft", "known_error": "On alloys and other crystals with few anions or none in our tests, it missed measured formation enthalpies by 0.05 eV per atom and volumes by 1.5% on average. Its competing phases and elements may have used any of our builds. Put on one zero, their energies agreed within 0.13 meV per atom in nine of ten, but about one magnetic run in fifty ended in another state."}, "notes": ["A learned potential took the relaxation's first steps, and DFT finished it. No distortion of lower symmetry was looked for, except any that an order of spins or orbitals brings, so the crystal may be unstable against one.", "The hull is built from a list of measured and predicted phases of these elements, in the same method. Most of those were relaxed by a learned potential and then loosely by DFT, which in a few left the potential's cell as it was.", "The states at the Fermi level are averaged over about 0.1 eV.", "A label such as Ca1 counts that element's sites, in the structure's order.", "The formation energy is relative to bcc Ba, fcc Ca and hcp Zn.", "Our list of phases has no other structure of this formula, so none was compared."], "values": {"formation_energy_eV_per_atom": -0.176, "energy_above_hull_meV_per_atom": 69, "cohesive_energy_eV_per_atom": 1.95, "band_gap_eV": 0.0, "states_at_fermi_level_per_eV_per_atom": 0.69, "unenhanced_sommerfeld_coefficient_mJ_per_K2_per_mol_of_atoms": 1.62, "density_g_per_cm3": 4.01, "volume_Å3_per_atom": 26.84, "magnetic_order": "none", "dimensions_of_bonding": 3, "is_polar": false, "nearest_neighbours_Å": {"Ca–Zn": 3.16, "Ba–Zn": 3.39}, "neighbours": {"Ba": "8 Zn at 3.39 Å and 6 Ca (2 at 3.72 and 4 at 3.80 Å)", "Ca1": "8 Zn at 3.16 Å and 2 Ba at 3.72 Å", "Ca2": "8 Zn at 3.39 Å, 2 Ca at 3.72 Å and 4 Ba at 3.80 Å", "Ca3": "8 Zn at 3.16 Å and 6 Ca (2 at 3.72 and 4 at 3.80 Å)", "Zn": "6 Ca (4 at 3.16 and 2 at 3.39 Å), 1 Zn at 3.32 Å and 2 Ba at 3.39 Å"}, "lowest_mixture_of_other_formulas": [{"formula": "CaZn", "space_group": "Pnma", "share_of_atoms": 0.5, "formation_energy_eV_per_atom": -0.252, "structure_is_by_analogy": true}, {"formula": "CaZn2", "space_group": "Imma", "share_of_atoms": 0.375, "formation_energy_eV_per_atom": -0.318, "structure_is_from": "the Materials Project"}, {"formula": "Ba", "share_of_atoms": 0.125}], "energy_above_that_mixture_meV_per_atom": 69}, "structure": {"cell": {"a": 5.369, "c": 7.449}, "sites": [["Ba", "1a", 0, 0, 0], ["Ca", "1b", 0, 0, 0.5], ["Ca", "1c", 0.5, 0.5, 0], ["Ca", "1d", 0.5, 0.5, 0.5], ["Zn", "4i", 0, 0.5, 0.2774]], "relaxed_in": "r²SCAN", "before_relaxation": {"source": "a calculated one from the Alexandria database", "space_group": "P4/mmm", "cell": {"a": 5.424, "c": 7.438}, "sites": [["Ba", "1a", 0, 0, 0], ["Ca", "1b", 0, 0, 0.5], ["Ca", "1c", 0.5, 0.5, 0], ["Ca", "1d", 0.5, 0.5, 0.5], ["Zn", "4i", 0, 0.5, 0.2764]]}}, "notes_on_the_results": {"notes": ["No lower state came from starting with parallel or opposed spins."]}, "run_times": {"relaxation_and_ground_state": ["The learned potential PET-MAD, first guess at the structure, which DFT may not use (8 atoms): 13 s on 4 vCPUs (AMD EPYC).", "r²SCAN single point, 11 runs: from 4 s (8 atoms, 200 k-points, light settings) to 30 s (16 atoms, 100 k-points, spin-polarised, light settings) on 4 vCPUs (AMD EPYC), summing to 2.3 min.", "r²SCAN single point (16 atoms, 75 k-points, spin-polarised, light settings): 10 s on 16 vCPUs (AMD EPYC).", "r²SCAN relaxation (8 atoms, 245 k-points, 4 steps): 7 s on 16 vCPUs (AMD EPYC).", "r²SCAN single point with band energies (8 atoms, 216 k-points, bands at 123 k-points): 11 s on 16 vCPUs (AMD EPYC).", "Together these used 17 vCPU-minutes."]}}